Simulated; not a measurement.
{"formula": "Ba4TiAs4", "space_group": "P-43n", "property": "relaxed structure and formation energy", "method": {"name": "r²SCAN+rVV10", "program": "dft"}, "notes": ["A learned potential took the relaxation's first steps, and DFT finished it. No distortion of lower symmetry was looked for, except any that an order of spins or orbitals brings, so the crystal may be unstable against one.", "The hull is built from a list of measured and predicted phases of these elements, in the same method. Most of those were relaxed by a learned potential and then loosely by DFT, which in a few left the potential's cell as it was.", "In our tests the cohesive energies of 22 transition metals missed by 0.4 eV per atom on average, and a compound carries its elements' errors in proportion.", "A label such as Ba1 counts that element's sites, in the structure's order.", "Our list of phases has no other structure of this formula, so none was compared.", "The gap in r²SCAN+rVV10 is typically 20 to 30% too narrow, by our tests."], "values": {"formation_energy_eV_per_atom": -1.36, "energy_above_hull_meV_per_atom": 0, "cohesive_energy_eV_per_atom": 4.26, "band_gap_eV": 1.28, "gap_is_direct": true, "least_direct_gap_eV": 1.28, "density_g_per_cm3": 4.89, "volume_Å3_per_atom": 33.84, "magnetic_order": "none", "dimensions_of_bonding": 3, "is_polar": false, "nearest_neighbours_Å": {"Ti–As": 2.47, "Ba–As": 3.31}, "neighbours": {"Ba1": "6 As (3 at 3.35 and 3 at 3.52 Å) and 1 Ti at 3.46 Å [BaAs₆ octahedron, angles 70 to 98°]", "Ba2": "6 As at 3.31 to 3.54 Å and 1 Ti at 3.44 Å [BaAs₆ octahedron, angles 69 to 102°]", "Ti1": "4 As at 2.47 Å [TiAs₄ tetrahedron]", "Ti2": "4 As at 2.48 Å [TiAs₄ tetrahedron]", "As1": "1 Ti at 2.47 Å and 6 Ba (3 at 3.33 and 3 at 3.52 Å)", "As2": "1 Ti at 2.48 Å and 6 Ba at 3.31 to 3.54 Å"}, "lowest_mixture_of_other_formulas": [{"formula": "Ba5As4", "space_group": "Cmce", "share_of_atoms": 0.8, "formation_energy_eV_per_atom": -1.375, "structure_is_by_analogy": true}, {"formula": "Ti3As2", "space_group": "Pnma", "share_of_atoms": 0.111, "formation_energy_eV_per_atom": -1.044, "structure_is_by_analogy": true}, {"formula": "TiAs", "space_group": "P6_3/mmc", "share_of_atoms": 0.089, "formation_energy_eV_per_atom": -1.082, "structure_is_from": "the Materials Project"}], "energy_above_that_mixture_meV_per_atom": -48}, "measured": ["Measured at an unlisted temperature: a = 13.469 Å (Nuss et al., Zeitschrift für anorganische und allgemeine Chemie 622, 1879, 1996; COD 1536175). The relaxed volume is 0.3% smaller. In the measured cell, the relaxed fractional coordinates put every atom within 0.01 Å of its measured place.", "Measured: volume 33.94 Å³/atom (diffraction)."], "structure": {"cell": {"a": 13.456}, "sites": [["Ba", "8e", 0.1485, 0.1485, 0.1485], ["Ba", "24i", 0.0924, 0.3515, 0.8635], ["Ti", "2a", 0, 0, 0], ["Ti", "6c", 0.25, 0.5, 0], ["As", "8e", 0.394, 0.394, 0.394], ["As", "24i", 0.105, 0.3513, 0.612]], "relaxed_in": "r²SCAN+rVV10", "before_relaxation": {"source": "a measured one from the Crystallography Open Database", "space_group": "P-43n", "cell": {"a": 13.469}, "sites": [["Ba", "8e", 0.1488, 0.1488, 0.1488], ["Ba", "24i", 0.0928, 0.3516, 0.8634], ["Ti", "2a", 0, 0, 0], ["Ti", "6c", 0.25, 0.5, 0], ["As", "8e", 0.3937, 0.3937, 0.3937], ["As", "24i", 0.1051, 0.3517, 0.6125]]}}, "notes_on_the_results": {"notes": ["Through its 6 As, each Ba shares a face with 1 Ti, edges with 12 Ba, and corners with 6 Ba (Ba–As–Ba 158 to 166°) and 3 Ti. Through its 4 As, each Ti shares faces with 4 Ba, and corners with 12 Ba.", "The formation energy is relative to bcc Ba, ω-Ti (lower in r²SCAN+rVV10 than its usual form) and grey As.", "The relaxed crystal is itself among the listed phases, one from the Materials Project, and the Materials Project or the COD lists a sample in its space group.", "No moments survive from a start with parallel spins.", "The band gap is direct, at Γ."], "on_the_method": {"known_error": "On compounds with a large volume per atom in our tests, it missed measured formation enthalpies by 0.06 eV per atom and volumes by 1.7% on average. Its competing phases and elements may have used any of our builds. Put on one zero, their energies agreed within 0.13 meV per atom in nine of ten, but about one magnetic run in fifty ended in another state."}}, "run_times": {"relaxation_and_ground_state": ["The learned potential PET-MAD, first guess at the structure, which DFT may not use (72 atoms): 14 s on 4 vCPUs (AMD EPYC).", "r²SCAN+rVV10 single point, 2 runs (72 atoms): 29 s (4 k-points, spin-polarised) and 40 s (3×3×3 k-mesh) on 16 vCPUs (AMD EPYC).", "r²SCAN+rVV10 relaxation (72 atoms, 4 k-points, 4 steps): 27 s on 16 vCPUs (AMD EPYC).", "r²SCAN+rVV10 single point with band energies, 3 runs (72 atoms, 4 k-points): from 36 s (bands at 3 k-points) to 2.8 min (bands at 20 k-points) on 16 vCPUs (AMD EPYC), summing to 5.7 min.", "Together these used 2.0 vCPU-hours."]}}